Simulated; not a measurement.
{"step": "Hf–O + H₂O → Hf–OH + H–O", "site": "one of the stack's own Hf–O bonds", "place": "1.4 Å into the amorphous HfSiO₄ from interface 1, the upper (001) face of Si under HfSiO₄", "stack": "HfSiO₄ on Si(001)", "series": ["the reactions of one bond (at Hf196–O105, one of the stack's own Hf–O bonds) in a stack of HfSiO₄ on Si(001), by the reagent", "the step X–Y + H₂O → X–OH + H–Y (X and Y are the bond's own atoms), at the bonds of one interface in a stack of HfSiO₄ on Si(001), at interface 1, the upper (001) face of Si under HfSiO₄"], "model": "The clean cell has 234 atoms and is 10.9 × 10.9 Å in the plane. It repeats 17 Å of Si and 16 Å of amorphous HfSiO₄, with no vacuum. The cell is a periodic stack of 17 Å of Si(001), at its own r²SCAN lattice in the plane, and 16 Å of amorphous HfSiO₄, of about 5.5 g/cm³. The channel's two faces have 24 Si–O and 4 Si–H bonds, and 2 Si–Si between their own atoms. The film has just enough oxygen to close every shell. The learned potentials NEP89 and PET-MAD melted the film and cooled it over about 160 ps, with restraints that kept the faces' chosen bonds, the layers and a small dipole, and kept it from crystallising. It was chosen from several such quenches for a clean gap and a weak field in the channel, in r²SCAN. r²SCAN made and undid 24 defects in it, to let it settle, and relaxed its atoms and its period. A real interface has many local structures, and this is only one model.", "method": "Plane-wave PAW DFT in our DFT code, with waves that fade out about a cutoff of 510 eV and end at 561, the one k-point (¼, ¼, ¼) and 0.01 eV of Gaussian smearing. A model of springs sketched routes for this step, with its possible partners and the sides from which they meet. PET-MAD and another learned potential followed those, and proposed 2 routes. The meta-GGA r²SCAN took a single point at each one's top, and relaxed the ends of each, with all atoms free in a fixed lattice. It ran a climbing-image nudged elastic band of five inner images on 1 of them. The screened hybrid HSE06 then relaxed that route's ends and band again. The values in the double range-separated hybrid HISS are single points on HSE06's structures. The values in r²SCAN+rVV10 and the GGA RPBE are single points on r²SCAN's structures. The periodic images of each stage's fitted dipole are removed by this study's own model of layered dielectrics. Every functional's start, top and end were solved with a search for lower electronic states. This is one step at one site of one model, and another mechanism can be lower. The energies have no vibrations, tunnelling or temperature.", "known_errors": "Against 10 measured activation energies of H₂'s reaction with dangling bonds and of the H's loss, with zero-point terms, HSE06 was 0.35 eV off on average (16% of their size). That missed our marks, but beat predicting no change between like cases. The others' mean misses were: HISS 0.36 eV (17%), r²SCAN 0.39 eV (18%). At the Si and Ge of a channel, its barriers counted from H₂ in the gas were on average 0.33 eV too low (21%), and its energies to free an H atom 0.48 eV too high (18%). Some of the measured barriers count from H₂ dissolved in the oxide, which could move that first error by 0.1 eV (6%) either way. Those are all in Si, SiGe, SiC or SiO₂, and no other material's, passivant's or step's energy was checked. In 162 cases drawn at random, a wider search from another seed found a top over 0.1 eV lower in r²SCAN for 11, by up to 1.05 eV (65% of its barrier). In 124 cases, VASP's r²SCAN barrier on the same structures differed by 0.01 eV on average (0.9%).", "notes": ["In HSE06 and r²SCAN the step between the relaxed ends differs from its name, as Si101–O235 also forms.", "The two paths differ in whether O107–Hf172 changes, so some of the functionals' spread may come from that."], "conventions": "The reaction energy is the end's less the start's. Each is this route's own local minimum, with the reactants or the products side by side, and their lowest form can lie well under it. Atoms keep their numbers in the clean stack, but for added ones and the site's own H, which follow those, and z runs across the layers. Each near atom is given in one periodic image, so a bond may cross the cell's edge. An IAO charge is an atom's charge in our DFT code's intrinsic atomic orbitals.", "bonds_in_HSE06": {"broken": ["O235–H237"], "formed": ["Si101–O235", "O105–H237"]}, "barrier_eV": {"HSE06": 1.64, "HISS": 1.65, "r²SCAN": 1.74, "r²SCAN+rVV10": 1.8, "RPBE": 1.67}, "reverse_barrier_eV": {"HSE06": 0.49, "HISS": 0.39, "r²SCAN": 0.51, "r²SCAN+rVV10": 0.56, "RPBE": 0.58}, "reaction_energy_eV": {"HSE06": 1.15, "HISS": 1.26, "r²SCAN": 1.23, "r²SCAN+rVV10": 1.24, "RPBE": 1.09}, "eV over the neutral site alone and H₂O in the gas": {"start": {"HSE06": 0.02, "HISS": -0.12, "r²SCAN": -0.28, "r²SCAN+rVV10": -0.55, "RPBE": 0.66}, "top": {"HSE06": 1.65, "HISS": 1.54, "r²SCAN": 1.45, "r²SCAN+rVV10": 1.24, "RPBE": 2.33}, "end": {"HSE06": 1.16, "HISS": 1.15, "r²SCAN": 0.94, "r²SCAN+rVV10": 0.69, "RPBE": 1.75}}, "agreement_of_the_functionals": {"spread_of_the_barrier": "0.16 eV, or 10% of HSE06's barrier", "all_give_the_reaction_energy_one_sign": true}, "paths": {"HSE06": {"distance_along_it_angstrom": [0.0, 1.45, 2.3, 3.59, 5.13, 6.57, 7.94], "uncorrected_energy_eV": [0.0, 0.15, 0.18, 0.43, 1.64, 1.3, 1.15], "lengths_angstrom": {"Si101–O235": [3.45, 3.28, 3.25, 3.17, 3.07, 2.8, 1.88], "O105–Hf196": [2.65, 2.83, 3.09, 3.49, 3.53, 3.2, 2.92], "O105–H237": [3.07, 2.14, 1.74, 1.44, 0.96, 0.99, 0.99], "Hf196–O235": [2.3, 2.27, 2.24, 2.16, 1.98, 2.02, 2.24], "O235–H237": [0.98, 0.96, 0.97, 1.0, 2.02, 3.24, 3.12]}}, "r²SCAN": {"distance_along_it_angstrom": [0.0, 1.36, 2.48, 3.74, 5.08, 6.48, 7.9], "uncorrected_energy_eV": [0.0, 0.14, 0.25, 0.64, 1.74, 1.4, 1.22], "lengths_angstrom": {"Si101–O235": [3.45, 3.27, 3.25, 3.14, 3.09, 2.86, 1.89], "O105–Hf196": [2.62, 2.8, 3.12, 3.49, 3.5, 3.12, 2.81], "O105–H237": [3.05, 2.27, 1.71, 1.38, 0.97, 0.99, 0.99], "O107–Hf172": [2.8, 2.84, 2.94, 3.06, 3.08, 3.15, 3.17], "Hf196–O235": [2.3, 2.27, 2.23, 2.14, 1.99, 2.02, 2.24], "O235–H237": [0.98, 0.97, 0.97, 1.03, 1.99, 3.23, 3.13]}}}, "hydrogen's_vibrations_in_r²SCAN": {"moving_atoms_with_all_others_held": ["H237"], "harmonic_modes_per_cm": {"start": [687, 1135, 3318], "top": ["590i", 1102, 3596], "end": [782, 1228, 3058]}, "zero_point_energy_to_add_eV": {"barrier": {"H": -0.027, "D": -0.019}, "reverse_barrier": {"H": -0.023, "D": -0.016}, "reaction_energy": {"H": -0.004, "D": -0.003}}}, "rates": {"about": "Estimates as (kT/h) exp(−barrier/kT), with any zero-point term above, and with no entropy or tunnelling. They are for atoms that already lie as at that end, so the supply of a reactant isn't in them. A barrier under 0.15 eV has none, nor has a path with no top between its ends, or an end that is held or that lies over a dip. The isotope ratio is from the harmonic partition functions of the modes above. An error of 0.1 eV is a factor of 18 at 125 °C, and of 6 at 400 °C.", "forward at 125 °C": {"log10_per_second": {"HSE06": -7.5, "HISS": -7.6, "r²SCAN": -8.8, "r²SCAN+rVV10": -9.5, "RPBE": -7.9}, "spread_in_decades": 2.0, "rate_over_that_with_D_for_every_moving_H": 1.4}, "forward at 400 °C": {"log10_per_second": {"HSE06": 1.1, "HISS": 1.0, "r²SCAN": 0.3, "r²SCAN+rVV10": -0.1, "RPBE": 0.8}, "spread_in_decades": 1.2, "rate_over_that_with_D_for_every_moving_H": 1.4}, "reverse at 125 °C": {"log10_per_second": {"HSE06": 7.0, "HISS": 8.3, "r²SCAN": 6.8, "r²SCAN+rVV10": 6.1, "RPBE": 5.9}, "spread_in_decades": 2.4, "rate_over_that_with_D_for_every_moving_H": 1.3}, "reverse at 400 °C": {"log10_per_second": {"HSE06": 9.7, "HISS": 10.4, "r²SCAN": 9.5, "r²SCAN+rVV10": 9.1, "RPBE": 9.0}, "spread_in_decades": 1.4, "rate_over_that_with_D_for_every_moving_H": 1.3}}, "electrons_in_HSE06": {"gap of Si, eV": 1.13, "start": {"iao_charges": {"O235": -0.7, "H236": 0.42, "H237": 0.39, "O105": -0.88, "Hf196": 1.69}}, "top": {"iao_charges": {"O235": -0.81, "H236": 0.39, "H237": 0.4, "O105": -0.73, "Hf196": 1.59}}, "end": {"iao_charges": {"O235": -0.79, "H236": 0.4, "H237": 0.39, "O105": -0.73, "Hf196": 1.66}}}, "ends_in_HSE06": {"start": [{"atom": "O235", "bonds_angstrom": {"H236": 0.964, "H237": 0.979, "Hf196": 2.305}, "bond_angles_degrees": [104.4, 108.4, 137.7]}, {"atom": "H236", "bonds_angstrom": {"O235": 0.964}}, {"atom": "H237", "bonds_angstrom": {"O235": 0.979}}, {"atom": "O105", "bonds_angstrom": {"Si101": 1.678, "Si100": 1.684, "Hf196": 2.655}, "bond_angles_degrees": [97.2, 123.0, 138.5]}, {"atom": "Hf196", "bonds_angstrom": {"O209": 2.003, "O192": 2.025, "O147": 2.154, "O220": 2.171, "O133": 2.258, "O235": 2.305, "O111": 2.36, "O105": 2.655}}], "end": [{"atom": "O235", "bonds_angstrom": {"H236": 0.966, "Si101": 1.879, "Hf196": 2.241}, "bond_angles_degrees": [114.9, 115.2, 118.4]}, {"atom": "H236", "bonds_angstrom": {"O235": 0.966}}, {"atom": "H237", "bonds_angstrom": {"O105": 0.991}}, {"atom": "O105", "bonds_angstrom": {"H237": 0.991, "Si100": 1.79, "Si101": 1.858}, "bond_angles_degrees": [111.3, 115.2, 127.6]}, {"atom": "Hf196", "bonds_angstrom": {"O209": 1.954, "O192": 2.014, "O220": 2.153, "O147": 2.159, "O235": 2.241, "O133": 2.324, "O111": 2.496}}]}, "near_atoms_in_HSE06_angstrom": {"start": {"H237": [2.8, -1.64, 0.98], "O105": [0.46, -0.25, -0.46], "O235": [1.85, -1.78, 1.18], "Si100": [-0.48, -1.54, -0.99], "Si101": [1.6, 0.81, -1.08], "O220": [-0.12, 1.5, 1.81], "O111": [-0.87, -2.05, 0.53], "O112": [2.07, 1.68, 0.24], "Hf196": [0.11, -0.63, 2.14], "H236": [1.8, -2.7, 1.47], "Si219": [1.49, 1.91, 1.73], "O192": [-1.91, -0.74, 2.3], "O107": [-2.35, 2.14, -0.56], "Si90": [0.42, 2.3, -2.4], "O133": [1.94, 0.59, 2.64], "Si91": [-2.11, -0.52, -2.41], "Si98": [-1.24, 3.32, -0.99], "Si97": [-3.38, 1.06, -1.28], "Si95": [3.25, -0.51, -2.2], "O209": [0.49, -2.3, 3.17], "Si82": [-0.82, 0.88, -3.82], "O147": [-0.12, -0.15, 4.23], "Si104": [4.11, -2.44, -1.01], "H114": [2.04, -4.49, 0.2], "Si103": [2.42, -4.13, -1.19], "O115": [4.37, -2.36, 0.63], "Si127": [-0.08, -3.84, 3.36], "O135": [0.91, -4.87, 2.55], "O185": [4.35, -0.99, 3.4], "Hf134": [5.06, -2.69, 2.52], "O202": [3.82, -3.77, 3.74]}, "top, those over 0.1 Å from the start": {"H237": [0.0, 0.0, 0.0], "O105": [0.18, -0.1, -0.94], "O235": [1.29, -1.17, 1.02], "Si100": [-0.75, -1.6, -1.36], "Si101": [1.65, 0.88, -1.23], "O111": [-1.35, -1.94, 0.08], "O112": [2.01, 1.58, 0.21], "Hf196": [0.21, -0.54, 2.56], "H236": [2.17, -1.55, 1.05], "O192": [-1.78, -0.76, 2.35], "O107": [-2.34, 2.04, -0.74], "Si90": [0.42, 2.37, -2.5], "O133": [2.0, 0.75, 2.82], "Si91": [-2.25, -0.48, -2.73], "Si97": [-3.43, 1.0, -1.41], "O209": [0.76, -2.29, 3.34], "Si82": [-0.83, 0.94, -3.94], "O147": [-0.04, -0.13, 4.55], "H114": [1.87, -4.48, 0.19], "Si127": [0.08, -3.8, 3.36], "O135": [1.05, -4.87, 2.58]}, "end, those over 0.1 Å from the start": {"H237": [-0.83, 0.72, -0.85], "O105": [-0.13, 0.03, -0.73], "O235": [1.62, -0.69, 0.48], "Si100": [-0.74, -1.6, -1.14], "Si101": [1.62, 0.64, -0.84], "O111": [-0.99, -2.01, 0.41], "O112": [2.03, 1.81, 0.27], "H236": [2.49, -1.0, 0.75], "O107": [-2.14, 1.87, -0.8], "Si90": [0.55, 2.21, -2.37], "O133": [1.97, 0.67, 2.74], "Si91": [-2.29, -0.61, -2.62], "Si98": [-1.2, 3.24, -1.08], "Si97": [-3.43, 0.98, -1.4], "O209": [0.84, -2.23, 2.82], "H114": [1.93, -4.49, 0.21], "Si127": [0.14, -3.68, 3.15], "O135": [1.05, -4.87, 2.5]}}, "run_times": ["r²SCAN relaxation in our DFT code (234 atoms): 97 s on 16 vCPUs (AMD EPYC).", "r²SCAN single point with a search for lower states in our DFT code (234 atoms): 191 s on 16 vCPUs (AMD EPYC).", "sketches of the reaction's routes from a model of springs: 3 s on 2 vCPUs (Intel Xeon).", "searches for saddles and their ends with a learned potential, and not DFT (237 atoms): 46 s on one shared H100.", "r²SCAN single point in our DFT code, 2 runs (237 atoms): 50 to 79 s each on 16 vCPUs (AMD EPYC).", "r²SCAN relaxation of a reaction's end in our DFT code, 2 runs (237 atoms): 114 to 237 s each on 16 vCPUs (AMD EPYC, AMD EPYC 9755).", "search of the reaction's routes with the learned potential PET-MAD (237 atoms): 894 s on 16 vCPUs (AMD EPYC).", "r²SCAN relaxation of a reaction's end in our DFT code, 2 runs (237 atoms): 12 to 16 s each on one H100.", "r²SCAN elastic band in our DFT code (237 atoms): 48 s on one H100.", "r²SCAN single point with a search for lower states in our DFT code, 3 runs (237 atoms): 15 s each on one H100.", "HSE06 relaxation in our DFT code (234 atoms): 419 s on 16 vCPUs (AMD EPYC).", "HSE06 single point with a search for lower states in our DFT code (234 atoms): 46 s on one H200.", "HSE06 relaxation of a reaction's end in our DFT code, 2 runs (237 atoms): 18 s each on one H100.", "HSE06 elastic band in our DFT code (237 atoms): 115 s on one H100.", "HSE06 single point with a search for lower states in our DFT code, 3 runs (237 atoms): 48 s each on one H100.", "HISS single point with a search for lower states in our DFT code, 4 runs (234 to 237 atoms): 66 to 94 s each on one H100.", "RPBE single point with a search for lower states in our DFT code, 3 runs (237 atoms): 11 s each on one H100.", "RPBE single point with a search for lower states in our DFT code (234 atoms): 123 s on 16 vCPUs (AMD EPYC).", "r²SCAN+rVV10 single point with a search for lower states in our DFT code, 3 runs (237 atoms): 12 s each on one H100.", "r²SCAN+rVV10 single point with a search for lower states in our DFT code (234 atoms): 193 s on 16 vCPUs (AMD EPYC).", "r²SCAN displacements of hydrogen in our DFT code, 3 runs (237 atoms): 296 to 322 s each on 16 vCPUs (AMD EPYC 9755, Intel Xeon 6975P-C)."]}